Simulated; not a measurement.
{"formula": "Cs2Ce2CrSe6", "space_group": "C2/m", "property": "electric field gradients and quadrupole couplings", "method": {"name": "r²SCAN+rVV10", "program": "dft", "known_error": "In our tests on 74 crystals, none a known magnet or with a U, 83 quadrupole couplings lay typically 10% from the measured ones, but small ones can be far off, and in four salts with nearly degenerate d orbitals Fe's Mössbauer splittings were mostly 1.6 to 3 times too large."}, "notes": ["The gradients are for atoms at rest. Vzz is the tensor's principal value of largest size. A coupling is the size of eQVzz/h, for the isotope's tabulated quadrupole moment Q (Stone, IAEA, INDC(NDS)-0833, 2021). A site's number counts its element's sites in the structure's order.", "Spin–orbit coupling is left out, which can move the gradients at and beside Ce. In our tests it moved some heavy elements' by next to nothing, and Bi's in Bi₂Se₃ by over half.", "The gradients are those of the magnetic state, whose order, uneven filling of the orbitals or slight distortion can give a site a gradient or an asymmetry that the structure's symmetry forbids. Where it makes a site's atoms differ, the largest is given. An NQR line leaves out the hyperfine field of that order, which would split it.", "The remaining notes are on the crystal's structure and ground state.", "r²SCAN leaves the 4f electron of trivalent Ce at the Fermi level, which can make an insulator a metal. A partly filled 4f shell has several states in r²SCAN, and a calculation can end in one that is up to 0.1 eV per atom above the lowest.", "Without a U, r²SCAN+rVV10 can turn an insulating sulfide or selenide with moments into a metal, as r²SCAN did GaV₄S₈ in our tests, though most such metals had no gap in HSE06 either.", "r²SCAN+rVV10 can give a metal moments that are too large, or that the real one lacks, and can choose the wrong order."], "caution": "Some of these results are doubtful; see the notes after them.", "values": {"sites": {"Cs": {"Vzz_1e21_V_per_m2": -12.6, "asymmetry": 0.21, "isotope": "133Cs", "quadrupole_coupling_size_MHz": 1.04, "highest_NQR_line_MHz": 0.223}, "Ce": {"Vzz_1e21_V_per_m2": null}, "Cr": {"Vzz_1e21_V_per_m2": -1.09, "asymmetry": 0.39, "Vzz_axis": "at 45° to its shortest bond (to Se)", "isotope": "53Cr", "quadrupole_coupling_size_MHz": 3.97, "highest_NQR_line_MHz": 2.03}, "Se1": {"Vzz_1e21_V_per_m2": 11.8, "asymmetry": 0.14}, "Se2": {"Vzz_1e21_V_per_m2": 11.8, "asymmetry": 0.16}}}, "structure": {"cell": {"a": 7.13, "b": 12.173, "c": 8.812, "beta": 106.58}, "sites": [["Cs", "4g", 0, 0.1738, 0], ["Ce", "4h", 0, 0.3327, 0.5], ["Cr", "2c", 0, 0, 0.5], ["Se", "4i", 0.2386, 0, 0.3225], ["Se", "8j", 0.2171, 0.1509, 0.6803]], "relaxed_in": "r²SCAN+rVV10", "starting_structure": "a calculated one from the Alexandria database"}, "ground_state": {"method": "r²SCAN+rVV10", "program": "dft", "energy_above_hull_meV_per_atom": 82, "magnetic_order": "ferromagnetic", "kind_of_order_is_decided_in_this_method": false}, "notes_on_the_results": {"notes": ["In 10²¹ V/m², Vzz comes out as +6.38 (asymmetry 0.02) at Ce. That isn't given as a value, since the f shell may be partly filled, and this calculation can't be relied on for which of its orbitals are filled.", "By Löwdin's projections, Cr's d orbitals hold 4.66 electrons, and dxy + dx²−y² − (dxz + dyz)/2 − dz² is −0.02, with z along the axis of Vzz. These counts move charge from anions to cations, so they compare only between sites with like neighbours, and to about 0.03 electron. A positive imbalance makes Vzz more positive, but uneven p orbitals, which aren't counted, often outweigh it.", "At Cs, Se1 and Se2, a coarser mesh of k-points may change the gradient by up to a quarter, or by 0.04 × 10²¹ V/m² where it is small.", "The remaining notes are on the crystal's structure and ground state.", "The magnetic order is undecided, since the lowest states are too close to rank with confidence.", "The ground state's Fermi level lies less than 0.1 eV above a gap of about 0.8 eV, with 1 electron between them for every 11 atoms, and less than 0.1 eV below a gap of about 0.6 eV, with 1 hole between them for every 11 atoms."]}, "run_times": {"this_property": ["r²SCAN+rVV10 single point with electric field gradients, 2 runs (11 atoms, spin-polarised): 2.4 min (245 k-points) and 8.1 min (567 k-points) on 16 vCPUs (Intel Xeon).", "r²SCAN+rVV10 single point (11 atoms, 294 k-points, spin-polarised): 69 s on 16 vCPUs (AMD EPYC).", "Together these used 3.1 vCPU-hours."]}}